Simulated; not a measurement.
{"step": "cyclo[CH(SiCl)CHCHCHCH]* → (Cp)* + SiCl*", "abbreviations": {"Cp": "cyclopentadienyl, C5H5"}, "face": "C54-TiSi₂(131)", "about": "Part of a network of reactions for the thermal atomic layer deposition of TiSi2 on itself. The slab was cut from the crystal at rev-vdW-DF2's lattice (a = 4.805, b = 8.267, c = 8.541 Å), and is 7.5 Å thick, with its lowest 50% of atoms held and Si and Ti outermost. In rev-vdW-DF2 its surface energy is 10% above that of the lowest face that was tried, (111), at chemical potentials midway between those of the film's equilibria with its two neighbouring solids. In rev-vdW-DF2's tests of this slab with Cl, CO and an adatom, a finer k-mesh than the energies' moved an energy of adsorption by up to 0.01 eV (0.8%), a wider cell (where the site was the same) by 0.008 eV (0.5%), and more held layers by 0.01 eV (0.7%), where the percentages are of those energies' mean size. By rev-vdW-DF2's static energies this ending would take up more Si even at the film's Si-poor limit, so a lone fragment here binds to a face that would probably be partly covered. The film is taken to be this form of the crystal, though it may grow in another, or be amorphous.", "method": "Plane-wave PAW DFT in our DFT code. rev-vdW-DF2 made the structures and vibrations, from starts that learned potentials proposed, and r²SCAN+rVV10, optB88-vdW and RPBE are single points on those structures. optB88-vdW is close kin to rev-vdW-DF2, so their agreement shows little, and RPBE has no dispersion, so it binds large fragments too weakly. A star marks what is adsorbed. Each fragment is alone in its cell on a clean face, where a film that grows is crowded and rough. Energies are electronic, with no zero-point energy unless they say so. The slab is Ti24Si48, with its lowest 36 atoms held, in a cell of 1.11 nm² by 25 Å, with a dipole correction. Its k-mesh is 2×2 shifted for structures and 3×3 shifted for energies, which are extrapolated from a Gaussian smearing of 0.2 eV. Each energy had a search for lower electronic states. rev-vdW-DF2's also tested for a magnet, and the other methods have spin only where it found one. Wavenumbers are with the slab held still, so by the reduced mass the stretch of a bond to one of its atoms is too low, by up to about half where that atom is much the lighter. Reactants and products are each at their lowest found, and apart, from runs that aren't among those timed here. Atoms count as bonded within 1.22 times the sum of their covalent radii plus 0.1 Å, and hollows of different stacking aren't told apart.", "search": "The learned potential PET-MAD began 18 scans and 40 guesses with the bonds half made, and refined the lowest, which it also tried at 24 other places. DFT tried 2 of the lowest paths, and a lower one may exist. Moves between sites and conformers are taken to be faster than the step. One calculator jumped between all these structures, which is the likely cause of any warning on its trajectory's energy. Another learned potential's lower saddle isn't used, as it's only a move of the products.", "known_errors": ["Against 15 barriers of small molecules on Ru, Rh, Ir and NiAl, derived from measurements (three are those of functionals that match molecular beams, one of them RPBE), the mean absolute error was 0.41 eV (46% of the mean size) in rev-vdW-DF2, 0.50 (55%) in r²SCAN+rVV10, 0.35 (39%) in optB88-vdW and 0.16 (18%) in RPBE. On average rev-vdW-DF2 put the 7 from the gas 0.56 eV (77%) too low, the 5 splittings on the surface 0.29 eV (31%) too low and the 3 recombinations 0.28 eV (22%) too high. In rev-vdW-DF2, 29 differences between them of over 0.2 eV (0.87 on average) were 58% off, and 86% had the right sign. So rev-vdW-DF2 missed our pass mark (0.2 eV and 25%, with differences under 50% off and 85% right in sign). RPBE met it. Trends between faces are barely tested. No measured case had a halogen, a precursor or a large ligand, or was on Mo or a silicide.", "A random 162 steps were searched again on PET-MAD alone, about three times as hard and from another seed. In rev-vdW-DF2 its top was over 0.1 eV lower (about 14% of a typical barrier) in 24, and that much higher in 11. Only 10 of the lower ones were converged saddles that lead to the products, and those were at most 0.5 eV lower.", "As a test of the program alone, VASP made r²SCAN+rVV10 single points on the same structures for 1099 steps of smaller fragments without spin. Its barriers differed from our DFT code's by a mean 0.004 eV (0.6% of their mean size), and by at most 0.03."], "outcome": "The top is a saddle that was converged on DFT's forces, with a negative curvature along its mode. DFT relaxations from its two sides gave the structures before and after it. Those could stop at 0.05 eV/Å, so either may be a shelf and no true minimum.", "top_above_the_reactants_eV": {"rev-vdW-DF2": 0.75, "r²SCAN+rVV10": 0.8, "optB88-vdW": 0.72, "RPBE": 0.37, "range": "0.43 eV, 65% of their mean size (0.08 eV without RPBE)"}, "reaction_energy_eV": {"rev-vdW-DF2": -0.97, "r²SCAN+rVV10": -1.09, "optB88-vdW": -1.04, "RPBE": -1.38, "range": "0.41 eV, 37% of their mean size (0.12 eV without RPBE)", "signs": "agree"}, "rates": {"about": "By transition-state theory, at kT/h over the highest in free energy of the top and the two sides, with no tunnelling, diffusion or count of equivalent paths. Where two fragments meet, a constant is per site, and is to be multiplied by both coverages. The adsorbate's atoms vibrate harmonically on a rigid slab, with imaginary modes and those under 50 cm⁻¹ raised to that, which understates the entropy of what is loosely bound.", "°C": [200, 300, 400], "forward": {"rev-vdW-DF2_zero_point_change_to_the_top_eV": 0.0, "rev-vdW-DF2_prefactor_over_the_top_at_300_°C_per_s": "2.9e+13", "log10_rate_constant_per_s": {"rev-vdW-DF2": [5.3, 6.8, 7.8], "r²SCAN+rVV10": [4.8, 6.4, 7.5], "optB88-vdW": [5.7, 7.1, 8.1], "RPBE": [9.4, 10.2, 10.7], "range": [4.6, 3.8, 3.2], "range_without_RPBE": [0.9, 0.7, 0.6]}}, "backward": {"rev-vdW-DF2_zero_point_change_to_the_top_eV": -0.07, "rev-vdW-DF2_prefactor_over_the_top_at_300_°C_per_s": "3.0e+12", "log10_rate_constant_per_s": {"rev-vdW-DF2": [-5.2, -2.1, 0.1], "r²SCAN+rVV10": [-7.0, -3.6, -1.1], "optB88-vdW": [-5.5, -2.3, -0.1], "RPBE": [-5.5, -2.3, -0.1], "range": [1.8, 1.5, 1.2], "range_without_RPBE": [1.8, 1.5, 1.2]}}}, "in_rev-vdW-DF2": {"apart": {"cyclo[CH(SiCl)CHCHCHCH]*": "Cl to 1 Ti; Si to 2 Si and 2 Ti; C to 1 Si; C to 2 Ti; C to 1 Ti (×2)", "(Cp)*": "C to 1 Ti (×5)", "SiCl*": "Si to 3 Si and 2 Ti"}, "along_the_path": {"before": {"eV_against_the_top_on_the_structures_mesh": -0.24, "parting_Si2–C3_Å": 1.97, "bonded": "Si to 3 Si and 1 Ti; C to 1 Si and 1 Ti; C to 1 Ti (×3)"}, "top": {"eV_against_the_top_on_the_structures_mesh": 0.0, "parting_Si2–C3_Å": 2.27, "bonded": "Si to 3 Si and 1 Ti; C to 1 Ti (×4)"}, "after": {"eV_against_the_top_on_the_structures_mesh": -1.15, "parting_Si2–C3_Å": 3.68, "bonded": "Si to 3 Si and 1 Ti; C to 1 Ti (×5)"}}, "at_the_top": {"bonds_to_the_slab_Å": {"Si2–Si(s)": [2.45, 2.54, 2.58], "Si2–Ti(s)": [2.91], "C5–Ti(s)": [2.53], "C7–Ti(s)": [2.37], "C9–Ti(s)": [2.39], "C11–Ti(s)": [2.5]}, "own_bonds_Å": {"Cl1–Si2": 2.18, "Si2–C3": 2.27, "C3–C5": 1.47, "C5–C7": 1.42, "C7–C9": 1.43, "C3–C11": 1.47, "C9–C11": 1.41}, "bader_charge_e": -0.59, "bader_charges_e": {"Cl1": -0.75, "Si2": 0.71, "C3": -0.31, "C5": -0.15, "C7": -0.15, "C9": -0.14, "C11": -0.14}, "work_function_eV": {"clean": 4.38, "with_it": 4.4}, "d_band_centre_of_the_bonded_atoms_when_clean_eV": 1.09, "largest_move_of_a_slab_atom_Å": 0.32, "wavenumbers_cm-1": "224i 45 76 93 121 133 165 197 219 281 308 396 565 577 706 759 773 800 809 861 877 955 980 1033 1047 1070 1188 1257 1343 1377 1403 2912 3120 3127 3135 3145", "structure_Å": "Cl1 0.00 0.00 3.28; Si2 0.32 -1.05 1.40; C3 0.77 -3.03 2.42; H4 0.65 -2.34 3.27; C5 -0.20 -4.13 2.35; H6 -1.26 -4.01 2.54; C7 0.49 -5.37 2.39; H8 0.03 -6.35 2.49; C9 1.89 -5.09 2.43; H10 2.68 -5.83 2.55; C11 2.08 -3.70 2.35; H12 3.03 -3.19 2.45; Ti(s) -1.83 -1.13 -0.56; Si(s) 0.57 -2.34 -0.78; Si(s) 2.25 -0.45 0.02; Si(s) -0.41 0.87 -0.16; Ti(s) 1.11 -4.59 0.23"}}, "run_times": ["a search for a fragment's poses with the learned potential PET-MAD (84 atoms): 989 s on 16 vCPUs (Intel Xeon).", "a search for a step's saddles with the learned potential PET-MAD (84 atoms): 2,690 s on 16 vCPUs (Intel Xeon).", "rev-vdW-DF2 search for a saddle and its ends in our DFT code, with the learned potential PET-MAD choosing the steps (84 atoms): 912 s on 16 vCPUs (Intel Xeon).", "rev-vdW-DF2 relaxation of a slab in our DFT code (72 atoms): 31 s on 16 vCPUs (AMD EPYC).", "rev-vdW-DF2 single point on a slab in our DFT code, with a search for lower electronic states, 3 runs (72 to 84 atoms): 14 to 344 s each on 16 vCPUs (AMD EPYC, Intel Xeon 6975P-C).", "r²SCAN+rVV10 single point on a slab in our DFT code, with a search for lower electronic states, 2 runs (72 to 84 atoms): 104 to 175 s each on 16 vCPUs (AMD EPYC, Intel Xeon 6975P-C).", "optB88-vdW single point on a slab in our DFT code, with a search for lower electronic states, 2 runs (72 to 84 atoms): 31 to 49 s each on 16 vCPUs (AMD EPYC, Intel Xeon 6975P-C).", "RPBE single point on a slab in our DFT code, with a search for lower electronic states, 2 runs (72 to 84 atoms): 38 to 40 s each on 16 vCPUs (Intel Xeon, Intel Xeon 6975P-C).", "rev-vdW-DF2 force constants of an adsorbate by finite differences in our DFT code, 2 runs (84 atoms): 567 to 618 s each on 16 vCPUs (Intel Xeon 6975P-C)."]}